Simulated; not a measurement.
{"formula": "Rb2PtHgH6", "space_group": "P-3m1", "property": "effective masses", "method": {"name": "r²SCAN+rVV10 without spin–orbit coupling or phonons, as the bare bands' conductivity masses, averaged over each edge's carriers at 300 K", "program": "The DFT code and BoltzTraP2 26.3.1", "known_error": "In our tests against HSE06 with spin–orbit coupling, r²SCAN's mean masses were 8% off for the electrons of 12 semiconductors and 13% off for the holes of nine, which were mostly too light."}, "notes": ["A carrier's mass is the harmonic mean over directions.", "The distance to the next band is the least at one k-point, among the states within 0.1 eV of the edge.", "Spin–orbit coupling on its heavy atoms can change the masses markedly.", "The remaining notes are on the crystal's structure and ground state.", "The gap in r²SCAN+rVV10 is typically 20 to 30% too narrow, by our tests."], "structure": {"cell": {"a": 5.655, "c": 7.794}, "sites": [["Rb", "2d", "1/3", "2/3", 0.1815], ["Pt", "1a", 0, 0, 0], ["Hg", "1b", 0, 0, 0.5], ["H", "6i", 0.1369, 0.8631, 0.8786]], "relaxed_in": "r²SCAN+rVV10", "starting_structure": "a calculated one from the Alexandria database"}, "values": {"electron_mass_mₑ": 0.73, "electron_masses_by_direction_mₑ": {"in the ab plane": 0.72, "along c": 0.77}, "electron_density_of_states_mass_mₑ": 1.6, "effective_density_of_conduction_states_at_300_K_per_cm3": 5e+19, "conduction_bottom_at": "L", "distance_to_the_next_conduction_band_eV": 1.05, "hole_mass_mₑ": 0.88, "hole_masses_by_direction_mₑ": {"in the ab plane": 2.9, "along c": 0.37}, "hole_density_of_states_mass_mₑ": 2.3, "effective_density_of_valence_states_at_300_K_per_cm3": 9e+19, "valence_top_at": "H", "distance_to_the_next_valence_band_eV": 0.62}, "ground_state": {"method": "r²SCAN+rVV10", "program": "dft", "energy_above_hull_meV_per_atom": 104, "magnetic_order": "none"}, "run_times": {"this_property": ["r²SCAN+rVV10 single point with band energies (10 atoms, 48 k-points, bands at 38 k-points): 9 s on 4 vCPUs (Intel Xeon).", "r²SCAN+rVV10 single point with band energies, 4 runs (10 atoms, 48 k-points): from 6 s (bands at 159 k-points) to 15 s (bands at 320 k-points) on 16 vCPUs (Intel Xeon), summing to 42 s.", "BoltzTraP2, band interpolation and Boltzmann transport (10 atoms, 3 bands, 424 irreducible k-points): 4 s on 4 vCPUs (Intel Xeon).", "Together these used 12 vCPU-minutes."]}}